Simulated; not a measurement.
{"step": "CH3CHOH* → CH2CHOH* + H*", "face": "Cu(111)", "about": "Part of a network of reactions for the thermal atomic layer deposition of Cu on itself. The slab was cut from the crystal at rev-vdW-DF2's lattice (a = 3.608 Å), and is 6.2 Å thick, with its lowest 50% of atoms held. In rev-vdW-DF2's tests of this slab with Cl, CO and an adatom, a finer k-mesh than the energies' moved an energy of adsorption by up to 0.02 eV (1.4%), a wider cell (where the site was the same) by 0.03 eV (2.2%), and more held layers by 0.04 eV (3.0%), where the percentages are of those energies' mean size.", "method": "Plane-wave PAW DFT in our DFT code. rev-vdW-DF2 made the structures and vibrations, from starts that learned potentials proposed, and r²SCAN+rVV10, optB88-vdW and RPBE are single points on those structures. optB88-vdW is close kin to rev-vdW-DF2, so their agreement shows little, and RPBE has no dispersion, so it binds large fragments too weakly. A star marks what is adsorbed. Each fragment is alone in its cell on a clean face, where a film that grows is crowded and rough. Energies are electronic, with no zero-point energy unless they say so. The slab is Cu64, with its lowest 32 atoms held, in a cell of 0.90 nm² by 22.5 Å, with a dipole correction. Its k-mesh is 2×2 shifted for structures and 4×4 shifted for energies, which are extrapolated from a Gaussian smearing of 0.2 eV. Each energy had a search for lower electronic states. rev-vdW-DF2's also tested for a magnet, and the other methods have spin only where it found one. Wavenumbers are with the slab held still, so by the reduced mass the stretch of a bond to one of its atoms is too low, by up to about half where that atom is much the lighter. Reactants and products are each at their lowest found, and apart, from runs that aren't among those timed here. Atoms count as bonded within 1.22 times the sum of their covalent radii plus 0.1 Å, and hollows of different stacking aren't told apart.", "search": "The learned potential PET-MAD began 18 scans and 40 guesses with the bonds half made, and refined the lowest, which it also tried at 24 other places. Another learned potential climbed from 32 copies of the lowest tops. DFT tried 4 of the lowest paths, and a lower one may exist. Moves between sites and conformers are taken to be faster than the step. One calculator jumped between all these structures, which is the likely cause of any warning on its trajectory's energy.", "known_errors": ["Against 15 barriers of small molecules on Ru, Rh, Ir and NiAl, derived from measurements (three are those of functionals that match molecular beams, one of them RPBE), the mean absolute error was 0.41 eV (46% of the mean size) in rev-vdW-DF2, 0.50 (55%) in r²SCAN+rVV10, 0.35 (39%) in optB88-vdW and 0.16 (18%) in RPBE. On average rev-vdW-DF2 put the 7 from the gas 0.56 eV (77%) too low, the 5 splittings on the surface 0.29 eV (31%) too low and the 3 recombinations 0.28 eV (22%) too high. In rev-vdW-DF2, 29 differences between them of over 0.2 eV (0.87 on average) were 58% off, and 86% had the right sign. So rev-vdW-DF2 missed our pass mark (0.2 eV and 25%, with differences under 50% off and 85% right in sign). RPBE met it. Trends between faces are barely tested. No measured case had a halogen, a precursor or a large ligand, or was on Mo or a silicide.", "A random 162 steps were searched again on PET-MAD alone, about three times as hard and from another seed. In rev-vdW-DF2 its top was over 0.1 eV lower (about 14% of a typical barrier) in 24, and that much higher in 11. Only 10 of the lower ones were converged saddles that lead to the products, and those were at most 0.5 eV lower.", "As a test of the program alone, VASP made r²SCAN+rVV10 single points on the same structures for 1099 steps of smaller fragments without spin. Its barriers differed from our DFT code's by a mean 0.004 eV (0.6% of their mean size), and by at most 0.03."], "outcome": "The top is a saddle that was converged on DFT's forces, with a negative curvature along its mode. DFT relaxations from its two sides gave the structures before and after it. Those could stop at 0.05 eV/Å, so either may be a shelf and no true minimum.", "top_above_the_reactants_eV": {"rev-vdW-DF2": 0.81, "r²SCAN+rVV10": 0.96, "optB88-vdW": 0.85, "RPBE": 0.69, "range": "0.27 eV, 33% of their mean size (0.15 eV without RPBE)"}, "reaction_energy_eV": {"rev-vdW-DF2": -0.03, "r²SCAN+rVV10": -0.1, "optB88-vdW": 0.0, "RPBE": -0.02, "range": "0.10 eV, of values near zero (0.10 eV without RPBE)", "signs": "too near zero to tell"}, "rates": {"about": "By transition-state theory, at kT/h over the highest in free energy of the top and the two sides, with no tunnelling, diffusion or count of equivalent paths. Where two fragments meet, a constant is per site, and is to be multiplied by both coverages. The adsorbate's atoms vibrate harmonically on a rigid slab, with imaginary modes and those under 50 cm⁻¹ raised to that, which understates the entropy of what is loosely bound.", "°C": [200, 300, 400], "forward": {"rev-vdW-DF2_zero_point_change_to_the_top_eV": -0.2, "rev-vdW-DF2_prefactor_over_the_top_at_300_°C_per_s": "7.6e+13", "log10_rate_constant_per_s": {"rev-vdW-DF2": [7.3, 8.5, 9.4], "r²SCAN+rVV10": [5.6, 7.2, 8.2], "optB88-vdW": [6.9, 8.2, 9.1], "RPBE": [8.6, 9.6, 10.3], "range": [3.0, 2.4, 2.1], "range_without_RPBE": [1.7, 1.3, 1.2]}}, "backward": {"rev-vdW-DF2_zero_point_change_to_the_top_eV": -0.07, "rev-vdW-DF2_prefactor_over_the_top_at_300_°C_per_s": "2.5e+13", "log10_rate_constant_per_s": {"rev-vdW-DF2": [5.2, 6.7, 7.7], "r²SCAN+rVV10": [2.8, 4.7, 6.1], "optB88-vdW": [5.1, 6.7, 7.7], "RPBE": [6.6, 7.9, 8.7], "range": [3.8, 3.2, 2.6], "range_without_RPBE": [2.4, 2.0, 1.6]}}}, "in_rev-vdW-DF2": {"apart": {"CH3CHOH*": "C to 1 Cu; O to 1 Cu", "CH2CHOH*": "C to 1 Cu", "H*": "H to 3 Cu"}, "along_the_path": {"before": {"eV_against_the_top_on_the_structures_mesh": -0.79, "parting_C1–H4_Å": 1.1, "bonded": "C to 1 Cu; O to 1 Cu"}, "top": {"eV_against_the_top_on_the_structures_mesh": 0.0, "parting_C1–H4_Å": 1.46, "bonded": "no bond to the slab"}, "after": {"eV_against_the_top_on_the_structures_mesh": -0.88, "parting_C1–H4_Å": 3.86, "bonded": "C to 1 Cu; H to 3 Cu"}}, "at_the_top": {"bonds_to_the_slab_Å": "none, and the nearest contact is 1.91 Å", "own_bonds_Å": {"C1–H2": 1.09, "C1–H3": 1.09, "C1–C5": 1.39, "C5–H6": 1.09, "C5–O7": 1.34, "O7–H8": 0.98}, "bader_charge_e": 0.15, "bader_charges_e": {"C1": -0.05, "H2": 0.06, "H3": 0.07, "H4": -0.03, "C5": 0.56, "H6": 0.07, "O7": -1.09, "H8": 0.57}, "work_function_eV": {"clean": 5.02, "with_it": 4.19}, "largest_move_of_a_slab_atom_Å": 0.05, "wavenumbers_cm-1": "937i 24 45 48 78 169 243 430 462 474 672 842 935 1023 1096 1141 1242 1280 1393 1547 3038 3061 3130 3482", "structure_Å": "C1 0.00 0.00 2.90; H2 -0.68 -0.82 3.13; H3 -0.36 1.01 3.12; H4 -0.20 0.09 1.45; C5 1.36 -0.25 3.03; H6 1.77 -1.26 2.98; O7 2.21 0.78 2.96; H8 3.11 0.47 2.69"}}, "run_times": ["a search for a fragment's poses with the learned potential PET-MAD (72 atoms): 388 s on 16 vCPUs (AMD EPYC).", "a search for a step's saddles with the learned potential PET-MAD (72 atoms): 878 s on 16 vCPUs (Intel Xeon).", "rev-vdW-DF2 search for a saddle and its ends in our DFT code, with the learned potential PET-MAD choosing the steps, 2 runs (72 atoms): 899 to 1,024 s each on 16 vCPUs (AMD EPYC, Intel Xeon).", "rev-vdW-DF2 relaxation of a slab in our DFT code (64 atoms): 33 s on 16 vCPUs (AMD EPYC).", "rev-vdW-DF2 single point on a slab in our DFT code, with a search for lower electronic states, 3 runs (64 to 72 atoms): 61 to 863 s each on 16 vCPUs (AMD EPYC, Intel Xeon).", "r²SCAN+rVV10 single point on a slab in our DFT code, with a search for lower electronic states, 2 runs (64 to 72 atoms): 156 to 236 s each on 16 vCPUs (AMD EPYC, Intel Xeon).", "optB88-vdW single point on a slab in our DFT code, with a search for lower electronic states, 2 runs (64 to 72 atoms): 51 to 73 s each on 16 vCPUs (AMD EPYC, Intel Xeon).", "RPBE single point on a slab in our DFT code, with a search for lower electronic states, 2 runs (64 to 72 atoms): 42 to 45 s each on 16 vCPUs (AMD EPYC).", "searches for saddles and their ends with a learned potential, and not DFT (72 atoms): 17 s on one shared H100.", "rev-vdW-DF2 force constants of an adsorbate by finite differences in our DFT code, 2 runs (72 atoms): 279 to 319 s each on 16 vCPUs (AMD EPYC)."]}